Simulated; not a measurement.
{"formula": "Sr2UP3", "space_group": "C2/m", "property": "electric field gradients and quadrupole couplings", "method": {"name": "r²SCAN+rVV10", "program": "dft", "known_error": "In our tests on 74 crystals, none a known magnet or with a U, 83 quadrupole couplings lay typically 10% from the measured ones, but small ones can be far off, and in four salts with nearly degenerate d orbitals Fe's Mössbauer splittings were mostly 1.6 to 3 times too large."}, "notes": ["The gradients are for atoms at rest. Vzz is the tensor's principal value of largest size. A coupling is the size of eQVzz/h, for the isotope's tabulated quadrupole moment Q (Stone, IAEA, INDC(NDS)-0833, 2021). A site's number counts its element's sites in the structure's order.", "Spin–orbit coupling is left out, which can move the gradients at and beside U. In our tests it moved some heavy elements' by next to nothing, and Bi's in Bi₂Se₃ by over half.", "The gradients are those of the magnetic state, whose order, uneven filling of the orbitals or slight distortion can give a site a gradient or an asymmetry that the structure's symmetry forbids. Where it makes a site's atoms differ, the largest is given. An NQR line leaves out the hyperfine field of that order, which would split it.", "The remaining notes are on the crystal's structure and ground state.", "A partly filled 5f shell has several states in r²SCAN, and a calculation can end in one that is up to 0.1 eV per atom above the lowest, with another gap and another ranking of the magnetic orders.", "The ground state's moments on uranium are the spins alone, without the orbital moments that spin–orbit coupling brings. The real moments on uranium, and their order, may be quite different, or they may vanish.", "With spin–orbit coupling a gap in r²SCAN+rVV10 is usually too narrow, so it needn't be nearer the real one than the gap without.", "r²SCAN+rVV10 can choose the wrong magnetic order, or give one to a crystal that really has none."], "caution": "The crystal's structure or ground state is in some doubt; see the notes after the results.", "values": {"sites": {"Sr1": {"Vzz_1e21_V_per_m2": -6.69, "asymmetry": 0.22, "Vzz_axis": "towards a neighbouring P", "isotope": "87Sr", "quadrupole_coupling_size_MHz": 49.3, "highest_NQR_line_MHz": 8.19}, "Sr2": {"Vzz_1e21_V_per_m2": 4.03, "asymmetry": 0.0, "Vzz_axis": "at 60° to its shortest bond (to P)", "isotope": "87Sr", "quadrupole_coupling_size_MHz": 29.7, "highest_NQR_line_MHz": 4.95}, "Sr3": {"Vzz_1e21_V_per_m2": -3.78, "asymmetry": 0.8, "Vzz_axis": "at 42° to its shortest bond (to P)", "isotope": "87Sr", "quadrupole_coupling_size_MHz": 27.8, "highest_NQR_line_MHz": 4.39}, "U": {"Vzz_1e21_V_per_m2": null}, "P1": {"Vzz_1e21_V_per_m2": 0.63, "asymmetry": 0.25}, "P2": {"Vzz_1e21_V_per_m2": 0.56, "asymmetry": 0.32}}}, "structure": {"cell": {"a": 7.275, "b": 12.601, "c": 7.334, "beta": 109.43}, "sites": [["Sr", "2a", 0, 0, 0], ["Sr", "2d", 0, 0.5, 0.5], ["Sr", "4g", 0, 0.3389, 0], ["U", "4h", 0, 0.1675, 0.5], ["P", "4i", 0.2122, 0, 0.7175], ["P", "8j", 0.2461, 0.1808, 0.2828]], "relaxed_in": "r²SCAN+rVV10", "starting_structure": "a calculated one from the Alexandria database"}, "ground_state": {"method": "r²SCAN+rVV10", "program": "dft", "energy_above_hull_meV_per_atom": 0, "magnetic_order": "antiferromagnetic"}, "notes_on_the_results": {"notes": ["In 10²¹ V/m², Vzz comes out as +5.46 (asymmetry 0.23) at U. That isn't given as a value, since the f shell may be partly filled, and this calculation can't be relied on for which of its orbitals are filled.", "The remaining notes are on the crystal's structure and ground state.", "At its size, the gap in r²SCAN+rVV10 is typically 20 to 40% too narrow, by our tests, and can be under half the real one."]}, "run_times": {"this_property": ["r²SCAN+rVV10 single point with electric field gradients (12 atoms, 5×5×5 k-mesh, spin-polarised): 1.8 min on 16 vCPUs (Intel Xeon)."]}}